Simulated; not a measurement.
{"material": "P4/mmm MnIr(112) on Fm-3m Au(111)", "family": "joints between two conductors", "design": {"substrate": "Au", "film": "MnIr", "fit": 1}, "method": "One abrupt interface between two stoichiometric slabs in vacuum, at 0 K, with the film strained to the substrate. Indices are on the axes of each space group's standard setting. Each crystal was relaxed beforehand in r²SCAN+rVV10 in VASP. The learned potential PET-MAD ranked its faces and endings, and with D3 chose the arrangement, and but for magnetic metals and some other magnets set the film's thinning and inner displacements and each slab's far face, which DFT holds as they are. r²SCAN+rVV10 in our DFT code (PAW, 480 eV, dipole correction) relaxed up to 6 Å on each side of the interface, and the same atoms of each slab alone, for up to three pairs of endings. The values are those of the pair with the highest work of separation less the cost of its two cuts, which is the potential's less what the bare slabs gain in DFT.", "check_against_measurements": {"summary": "The works were compared with published values for 30 pairs. The 6 pairs of solid elements, whose values rest on estimated surface energies, were 0.27 J/m² off (root mean square), but the 24 of a metal on a carbide, nitride or boride, mostly measured as liquid drops and then raised by 28% (the median by which the solid metals' calculated surface energies exceed their liquids' measured surface tensions), were 1.3 J/m² too high on average, and their differences hardly beat predicting none (1.15 against 1.26 J/m²). The work functions of 41 faces, nearly all of elements, were 0.31 eV off, and 0.11 eV too low on average. Works between other compounds, and the distance, are unchecked. About a fifth of the library was added after this comparison: most of its magnets, ordered alloys and semimetals, every crystal of over 24 atoms, and those with Pr, Nd or a noble gas.", "properties": {"work of separation": {"bar": "missed, with an error in a change of 1.18 J/m², against a bar of 0.45 and 1.44 for predicting no change", "least_change_taken_as_resolved": "1.45 J/m²"}, "contact potential": {"bar": "missed, with an error in a change of 0.41 eV, against a bar of 0.30 and 0.82 for predicting no change", "least_change_taken_as_resolved": "0.45 eV"}}}, "warnings": ["r²SCAN often makes a magnetic metal's moments too large, as it may MnIr's.", "Nothing tests how far the two crystals would react in time, or whether this interface could be grown. Other faces, endings or oxygen contents can give very different values."], "substrate": {"formula": "Au", "space_group": "Fm-3m", "lattice_lengths_A": [4.112, 4.112, 4.112], "face": "(111)", "cells_in_the_ending": 1, "outer_planes_before_relaxing": "Au, Au at 2.4 Å", "bare_work_function_eV": 5.24}, "film": {"formula": "MnIr", "space_group": "P4/mmm", "lattice_lengths_A": [2.728, 2.728, 3.598], "face": "(112)", "cells_in_the_ending": 1, "outer_planes_before_relaxing": "MnIr, MnIr at 1.3 Å, MnIr at 2.6 Å", "on_the_relaxed_bare_face": "each element's outermost atom lies at a depth of 0.0 Å for Mn and 0.2 Å for Ir", "note": "The lattice lengths are the unstrained crystal's, and the bare levels the strained film's.", "bare_work_function_eV": 4.39}, "fit": "3 cells of MnIr(112) on 8 of Au(111), with [11-1] along [1-21], in 58.6 Å² and 94 atoms; the film is strained by +0.5% and −4.5% in the plane and +2.2% along its normal", "values": {"work_of_separation_J_per_m2": 3.12, "shortest_distance_across_A": 2.65, "contact_potential_eV": -0.85}, "standard_errors": {}, "definitions": {"work_of_separation_J_per_m2": "The energy to part the interface into two relaxed slabs, with the film still strained.", "shortest_distance_across_A": "The shortest distance between an atom of the substrate and one of the film.", "contact_potential_eV": "The film's work function less the substrate's, on the bare faces that join."}, "search": ["the learned potential PET-MAD, with D3's dispersion, relaxed 32 placings, and has a work of separation of 3.61 J/m² for this one", "MnIr ends, before relaxing and in one cell of its face, in MnIr, MnIr at 1.3 Å, MnIr at 2.6 Å", "MnIr's (112) is (101) on the fcc-like axes that are often used for it", "the potential has no spin, and was given V in place of Mn", "in the search, magnetic MnIr kept its bulk's structure throughout"], "other_endings": [], "bonding": "shortest distance across 2.65 Å (Mn–Au, the film's atom first); contacts within 1.17 times their covalent radii and 0.7 Å of both atoms' shortest: Mn–Au 22.2 per nm² at 2.65–2.95 Å, Ir–Au 20.5 per nm² at 2.70–2.98 Å", "magnetism": ["bulk MnIr is antiferromagnetic, with 3.4 µB on Mn, which came lowest from 6 collinear starts in VASP's r²SCAN before it was relaxed, by 252 meV for each magnetic atom; longer and non-collinear orders weren't tried, and the real crystal's may differ", "in our DFT code's spheres, which differ from VASP's, its magnetic atoms nearest the interface have 3.6 to 3.7 µB on Mn, against 3.8 µB on Mn at the bare face; inside the slab they have 3.2 µB on Mn", "MnIr's cells are counted as magnetic ones, and its slab's moments needn't cancel", "with spins started as in the bulk, the joined cell has 12.6 µB, and its parts 11.6"], "moments_of_the_structures_atoms_bohr_magnetons": [0.0, 0.0, 0.0, 0.0, 0.02, 0.0, 0.0, 0.0, 0.0, 0.02, 0.0, 0.0, 0.0, 0.0, 0.02, 0.0, 0.0, 0.0, 0.0, 0.02, 0.0, 0.0, -0.0, 0.0, 0.02, 0.0, 0.0, 0.0, 0.0, 0.02, 0.0, 0.0, -0.0, 0.0, 0.05, 0.0, 0.0, 0.0, 0.0, 0.02, 3.86, 0.01, -3.47, 0.01, 3.3, 0.02, -3.29, -0.04, 3.21, 0.0, -3.21, -0.04, 3.23, 0.03, -3.31, 0.01, 3.7, 0.1, 3.87, 0.02, -3.47, 0.01, 3.3, 0.03, -3.29, -0.04, 3.2, 0.01, -3.21, -0.04, 3.16, 0.02, -3.31, 0.01, 3.6, 0.07, 3.86, 0.01, -3.47, 0.0, 3.3, 0.02, -3.3, -0.04, 3.21, 0.0, -3.24, -0.04, 3.23, 0.03, -3.49, 0.07, 3.7, 0.1], "structure": {"cell_A": [[0.0, 5.036, 0.0], [-11.629, 0.0, 0.0], [0.0, 0.0, 35.84]], "symbols": "Au Au Au Au Au Au Au Au Au Au Au Au Au Au Au Au Au Au Au Au Au Au Au Au Au Au Au Au Au Au Au Au Au Au Au Au Au Au Au Au Mn Ir Mn Ir Mn Ir Mn Ir Mn Ir Mn Ir Mn Ir Mn Ir Mn Ir Mn Ir Mn Ir Mn Ir Mn Ir Mn Ir Mn Ir Mn Ir Mn Ir Mn Ir Mn Ir Mn Ir Mn Ir Mn Ir Mn Ir Mn Ir Mn Ir Mn Ir Mn Ir", "substrate_atoms": 40, "positions_from_the_learned_potential_A": [[-8.72, 1.68, 6.65], [-8.72, 5.03, 9.08], [-7.27, 0.84, 11.45], [-8.67, 1.68, 13.85], [-8.72, 5.0, 16.15], [-10.17, 4.19, 6.65], [-10.18, 2.51, 9.08], [-8.72, 3.36, 11.45], [-10.2, 4.21, 13.83], [-10.27, 2.53, 16.08], [-5.81, 1.68, 6.65], [-5.81, 5.03, 9.08], [-4.36, 0.84, 11.45], [-5.81, 1.71, 13.94], [-5.81, 4.91, 16.1], [-7.27, 4.19, 6.65], [-7.27, 2.51, 9.08], [-5.81, 3.36, 11.45], [-7.27, 4.16, 13.84], [-7.57, 2.5, 16.82], [-2.91, 1.68, 6.65], [-2.91, 5.03, 9.08], [-1.45, 0.84, 11.45], [-2.96, 1.68, 13.85], [-2.91, 5.0, 16.15], [-4.36, 4.19, 6.65], [-4.36, 2.51, 9.08], [-2.91, 3.36, 11.45], [-4.35, 4.17, 13.84], [-4.05, 2.5, 16.82], [-11.63, 1.68, 6.65], [-11.63, 5.03, 9.08], [-10.18, 0.84, 11.45], [-11.63, 1.64, 13.78], [-11.63, 4.99, 16.78], [-1.45, 4.19, 6.65], [-1.45, 2.51, 9.08], [0.0, 3.36, 11.45], [-1.43, 4.21, 13.83], [-1.35, 2.53, 16.08], [-1.94, 3.05, 29.19], [-1.94, 0.53, 29.19], [-3.87, 4.39, 27.84], [-3.87, 1.88, 27.84], [-1.94, 0.71, 26.5], [-1.94, 3.22, 26.5], [-3.87, 2.05, 25.15], [-3.87, 4.57, 25.15], [-1.94, 3.4, 23.81], [-1.94, 0.88, 23.81], [-3.87, 4.75, 22.46], [-3.87, 2.23, 22.46], [-1.94, 1.06, 21.12], [-1.94, 3.57, 21.12], [-3.87, 2.4, 19.77], [-3.87, 4.92, 19.77], [-1.94, 3.75, 18.42], [-1.94, 1.23, 18.42], [-5.81, 3.05, 29.19], [-5.81, 0.53, 29.19], [-7.75, 4.39, 27.84], [-7.75, 1.88, 27.84], [-5.81, 0.71, 26.5], [-5.81, 3.22, 26.5], [-7.75, 2.05, 25.15], [-7.75, 4.57, 25.15], [-5.81, 3.4, 23.81], [-5.81, 0.88, 23.81], [-7.75, 4.75, 22.46], [-7.75, 2.23, 22.46], [-5.81, 1.06, 21.12], [-5.81, 3.57, 21.12], [-7.75, 2.4, 19.77], [-7.75, 4.92, 19.77], [-5.81, 3.75, 18.42], [-5.81, 1.23, 18.42], [-9.69, 3.05, 29.19], [-9.69, 0.53, 29.19], [-11.63, 4.39, 27.84], [-11.63, 1.88, 27.84], [-9.69, 0.71, 26.5], [-9.69, 3.22, 26.5], [-11.63, 2.05, 25.15], [-11.63, 4.57, 25.15], [-9.69, 3.4, 23.81], [-9.69, 0.88, 23.81], [-11.63, 4.75, 22.46], [-11.63, 2.23, 22.46], [-9.69, 1.06, 21.12], [-9.69, 3.57, 21.12], [-11.63, 2.4, 19.77], [-11.63, 4.92, 19.77], [-9.69, 3.75, 18.42], [-9.69, 1.23, 18.42]], "relaxed_positions_A": [[-8.72, 1.68, 6.65], [-8.72, 5.03, 9.08], [-7.27, 0.84, 11.45], [-8.66, 1.69, 13.81], [-8.71, 5.02, 16.1], [-10.17, 4.19, 6.65], [-10.18, 2.51, 9.08], [-8.72, 3.36, 11.45], [-10.2, 4.21, 13.8], [-10.25, 2.51, 16.04], [-5.81, 1.68, 6.65], [-5.81, 5.03, 9.08], [-4.36, 0.84, 11.45], [-5.81, 1.73, 13.91], [-5.81, 4.98, 16.07], [-7.27, 4.19, 6.65], [-7.27, 2.51, 9.08], [-5.81, 3.36, 11.45], [-7.27, 4.18, 13.81], [-7.51, 2.51, 16.74], [-2.91, 1.68, 6.65], [-2.91, 5.03, 9.08], [-1.45, 0.84, 11.45], [-2.96, 1.69, 13.81], [-2.92, 5.02, 16.1], [-4.36, 4.19, 6.65], [-4.36, 2.51, 9.08], [-2.91, 3.36, 11.45], [-4.36, 4.18, 13.81], [-4.12, 2.52, 16.74], [-11.63, 1.68, 6.65], [-11.63, 5.03, 9.08], [-10.18, 0.84, 11.45], [-11.63, 1.63, 13.76], [-11.63, 5.01, 16.74], [-1.45, 4.19, 6.65], [-1.45, 2.51, 9.08], [0.0, 3.36, 11.45], [-1.43, 4.21, 13.8], [-1.38, 2.51, 16.04], [-1.94, 3.03, 29.03], [-1.94, 0.51, 29.03], [-3.88, 4.38, 27.69], [-3.88, 1.86, 27.69], [-1.94, 0.69, 26.34], [-1.94, 3.21, 26.34], [-3.88, 2.04, 25.0], [-3.88, 4.55, 25.0], [-1.94, 3.38, 23.65], [-1.94, 0.87, 23.65], [-3.87, 4.73, 22.34], [-3.87, 2.21, 22.35], [-1.92, 1.05, 21.02], [-1.93, 3.56, 21.0], [-3.89, 2.41, 19.68], [-3.88, 4.94, 19.74], [-2.0, 3.74, 18.36], [-2.0, 1.22, 18.39], [-5.81, 3.03, 29.03], [-5.81, 0.51, 29.03], [-7.75, 4.38, 27.69], [-7.75, 1.86, 27.69], [-5.81, 0.69, 26.34], [-5.81, 3.21, 26.34], [-7.75, 2.04, 25.0], [-7.75, 4.55, 25.0], [-5.81, 3.38, 23.65], [-5.81, 0.87, 23.65], [-7.76, 4.73, 22.34], [-7.76, 2.21, 22.35], [-5.81, 1.05, 21.06], [-5.81, 3.57, 21.03], [-7.73, 2.41, 19.68], [-7.75, 4.94, 19.74], [-5.81, 3.77, 18.42], [-5.81, 1.22, 18.46], [-9.69, 3.03, 29.03], [-9.69, 0.51, 29.03], [-11.63, 4.38, 27.69], [-11.63, 1.86, 27.69], [-9.69, 0.69, 26.34], [-9.69, 3.21, 26.34], [-11.63, 2.04, 25.0], [-11.63, 4.55, 25.0], [-9.69, 3.38, 23.65], [-9.69, 0.87, 23.65], [-11.63, 4.73, 22.3], [-11.63, 2.22, 22.35], [-9.7, 1.05, 21.02], [-9.7, 3.56, 21.0], [-11.63, 2.41, 19.65], [-11.63, 4.94, 19.62], [-9.63, 3.74, 18.35], [-9.63, 1.22, 18.39]], "largest_force_eV_per_A": 0.065}, "run_times": ["structure search with the learned potential PET-MAD and D3 (94 atoms): 95 s on 16 vCPUs (AMD EPYC).", "r²SCAN+rVV10 relaxation of a slab in our DFT code, 3 runs (40 to 94 atoms): 96 to 860 s each on 16 vCPUs (AMD EPYC).", "r²SCAN+rVV10 single point of a slab in our DFT code (94 atoms): 467 s on 60 vCPUs (Intel Xeon).", "r²SCAN+rVV10 single point of a slab in our DFT code, 2 runs (40 to 54 atoms): 83 to 389 s each on 16 vCPUs (AMD EPYC, Intel Xeon)."]}